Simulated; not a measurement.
{"formula": "YNbON2", "space_group": "Pmc2_1", "property": "spin–orbit splittings at the band edges", "method": {"name": "r²SCAN with spin–orbit coupling", "program": "dft", "known_error": "In our tests on 11 semiconductors with no atom heavier than tellurium, r²SCAN's split-off energies were typically 5% under the measured ones (in Carrier and Wei, arXiv:cond-mat/0403409), while its gaps are usually too narrow, and its spin splittings have had only one test against measurement (Sakano et al., arXiv:1205.3005)."}, "notes": ["The bands, and so the gap, were made self-consistent with spin–orbit coupling, with no atom moved.", "Coordinates of k are in the reciprocal axes of the conventional cell.", "The remaining notes are on the crystal's structure and ground state.", "The gap in r²SCAN is typically 20 to 30% too narrow, by our tests."], "values": {"r²SCAN_gap_without_the_coupling_eV": 2.44, "r²SCAN_gap_with_the_coupling_eV": 2.42, "valence_top_at": "zone-boundary point k = (0.5, 0.5, 0.5)", "conduction_bottom_at": "near k = (0.14, 0.5, 0)", "valence_spin_splitting_meV": 0, "conduction_spin_splitting_meV": 40}, "structure": {"cell": {"a": 3.638, "b": 6.181, "c": 5.799}, "sites": [["Y", "2a", 0, 0.1532, 0], ["Nb", "2b", 0.5, 0.3225, 0.4561], ["O", "2b", 0.5, 0.0998, 0.7196], ["N", "2a", 0, 0.2108, 0.3944], ["N", "2b", 0.5, 0.4032, 0.0999]], "relaxed_in": "r²SCAN", "starting_structure": "a calculated one from the Open Quantum Materials Database"}, "ground_state": {"method": "r²SCAN", "program": "dft", "energy_above_hull_meV_per_atom": 64, "magnetic_order": "none"}, "notes_on_the_results": {"notes": ["Without the coupling, neither edge is a threefold level that lies clear of the other bands, so no split-off energy is given.", "Spins at the valence edge: the band's two branches lie within 1 meV of each other. At the zone-boundary point k = (0.5, 0.5, 0.5) the level is fourfold, or nearly, so no one linear coefficient describes it.", "Spins at the conduction edge: the band's two branches lie 40 meV apart, with their spins along [0 1 0]. The edge is a valley away from the k-points at which time reversal makes them meet, so it has no linear coefficient. Of such points the band comes nearest to the edge at the zone-boundary point k = (0, 0.5, 0), 231 meV higher, near which its branches part by 2αk, with α of 1.24 eV Å along [1 0 0] and next to nothing across it."]}, "run_times": {"this_property": ["r²SCAN+SOC single point with band energies (10 atoms, 72 k-points, with a search for the band edges over many further k-points): 21 s on 16 vCPUs (Intel Xeon)."]}}